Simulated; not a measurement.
{"film": "amorphous InGaZnO₄ of low density (5.53 g/cm³)", "defect": "one H in an oxygen vacancy", "method": "Plane-wave PAW DFT in VASP 6.6.1, with the potentials In_d, Ga_d_GW, Zn, O and H, at 450 eV, in a periodic amorphous cell of about 72 metal atoms, made self-consistent at the one k-point (¼, ¼, ¼). Each run begins with a rough one in PBEsol, which in a charged cell gives a BRMIX warning, as it starts from neutral atoms. Every run is a single point at a structure that r²SCAN relaxed in our DFT code, in a cell that a learned potential had quenched. A defect's structure is a minimum from a search about one site. It needn't be the lowest there, nor its charge the stable one. The cell has one defect for about 100 O, and a uniform background cancels any charge. Its O are matched to the perfect film's by the least movement, which also names any vacant site, and a distance from the defect is from the nearest of that site and its H. r²SCAN and LAK are meta-GGAs, and HSE06 is a screened hybrid. A quadrupole coupling, as NMR sees it, is C_Q = eQV_zz/h, where V_zz is the largest principal value in size of the electric field gradient at the nucleus, with the atoms at rest and no spin. η is that tensor's asymmetry, from 0 to 1, and near 1 the sign of C_Q means little. Q is 2.85783 for ²H, −25.58 for ¹⁷O, 772 for ¹¹⁵In, 107 for ⁷¹Ga and 122 for ⁶⁷Zn, in mb (Pyykkö, Mol. Phys. 116, 1328, 2018), the last good to 8%. The cores are frozen, so their polarisation is left out. The atoms described are any H, any hydroxyl's O, the nearest metal to any H on metal and, where electrons are trapped, the nearby metal or pair of metals whose spheres gain most s electrons in r²SCAN. Beside an H, those must also match the metals that hold the electrons in our DFT code. If that leaves no O or no metal, the most changed one is added, which is that within 4 Å whose 1s level the defect moves most, up or down. In, Ga and Zn count as bonded to O within 2.65, 2.35 and 2.5 Å, and to H within 2.45, 2.2 and 2.25, and H to O within 1.3. Sites with no such form, which can be most of them, give no value. Two sites that lead to one form count once, and a quantity is over those that have it in all its methods.", "film's_making": "The film is modelled by 8 cubic, periodic and stoichiometric cells of 168 atoms, with no surface and no hydrogen of their own. A learned potential cooled each from a melt, at 10 K/ps from 1,900 to 700 K, in a swollen box that it then released, which left it less dense, with wider voids. r²SCAN relaxed the cells to zero pressure, though a cube keeps a shear stress of about 1 GPa, and aged them: it put a vacancy (neutral, and +2) or a proton at each O, or a hydride beside each metal atom, relaxed, undid that and relaxed again, and kept any form that was over 0.04 eV lower with no O–O or metal–metal bond. A wider search can still find lower ones. A sputtered or ALD film isn't made so, and its structure may differ.", "known_errors": "Against PySCF's r²SCAN with all electrons in 11 small molecules, the gradients at In, Ga and Zn were on average 10 to 12% too small with the usual potentials, and 2 to 4% with semicore ones, which free the next s and p shells. With either they were about 4% too small at O, and 3% too large at H. In four cells of amorphous InGaZnO₄, semicore potentials raised In's by 10%, Ga's by 9% and Zn's by 4%. No value here is corrected for that. In five defects' cells with the usual potentials, a cutoff of 600 eV or four k-points moved an element's in r²SCAN by under 1% on average. No larger cell was tried, and no second code has repeated a film.", "lab_check": "Against seven measured couplings of Zn, Ga and O in crystalline oxides and hydroxides, r²SCAN's median miss was 20%, which misses our bar of 15%, LAK's 20% and HSE06's 18%. r²SCAN's were 20 to 26% too small at three Ga, 43% at the one Zn, and up to 17% too large at three O. With semicore potentials, which we tried afterwards, its median miss was 18%. We found none at In or H, or in a film.", "summary_of": "Quadrupole couplings", "density_g/cm³": 5.53, "cells": 8, "the size of ²H's C_Q at an H on metal at charge +1, in MHz": {"values": 24, "how_many_of_those_are_of_a_form_that": {"leaves a lasting rearrangement of the film": 6, "lies over another that a wider search found at its site": 2, "relaxes to another structure in HSE06": 1}, "mean": {"r²SCAN": 0.061, "LAK": 0.064, "HSE06": 0.063}, "standard_deviation": {"r²SCAN": 0.014, "LAK": 0.014, "HSE06": 0.014}, "least": {"r²SCAN": 0.03, "LAK": 0.032, "HSE06": 0.032}, "most": {"r²SCAN": 0.083, "LAK": 0.086, "HSE06": 0.083}, "mean_by_the_atom's_neighbours,_or_for_a_hydroxyl's_H_by_its_O's": {"GaZn (7 values)": {"r²SCAN": 0.067, "LAK": 0.069, "HSE06": 0.069}, "In2 (5 values)": {"r²SCAN": 0.053, "LAK": 0.055, "HSE06": 0.054}, "InGa (6 values)": {"r²SCAN": 0.06, "LAK": 0.062, "HSE06": 0.061}}}, "the size of ²H's C_Q at an H on metal at charge −1 (with two electrons trapped on metals), in MHz": {"values": 29, "how_many_of_those_are_of_a_form_that": {"lies over another that a wider search found at its site": 11, "is of a sort that in HSE06 is almost never as stable as charge +1, except in Ga-rich films with no In": 29, "leaves a lasting rearrangement of the film": 10, "is shallow in r²SCAN, and may ionise in a larger cell": 11, "relaxes to another structure in HSE06": 2}, "mean": {"r²SCAN": 0.063, "LAK": 0.066, "HSE06": 0.065}, "standard_deviation": {"r²SCAN": 0.017, "LAK": 0.018, "HSE06": 0.018}, "least": {"r²SCAN": 0.023, "LAK": 0.024, "HSE06": 0.024}, "most": {"r²SCAN": 0.09, "LAK": 0.093, "HSE06": 0.093}, "mean_by_the_atom's_neighbours,_or_for_a_hydroxyl's_H_by_its_O's": {"Ga (6 values)": {"r²SCAN": 0.073, "LAK": 0.076, "HSE06": 0.074}, "GaZn (6 values)": {"r²SCAN": 0.073, "LAK": 0.075, "HSE06": 0.075}, "InGa (5 values)": {"r²SCAN": 0.068, "LAK": 0.071, "HSE06": 0.07}, "InZn (4 values)": {"r²SCAN": 0.055, "LAK": 0.057, "HSE06": 0.057}, "Zn2 (3 values)": {"r²SCAN": 0.057, "LAK": 0.059, "HSE06": 0.059}}}, "the size of ¹¹⁵In's C_Q at a metal with a share of the trapped electrons at charge −1 (with two electrons trapped on metals), in MHz": {"values": 32, "how_many_of_those_are_of_a_form_that": {"lies over another that a wider search found at its site": 12, "is of a sort that in HSE06 is almost never as stable as charge +1, except in Ga-rich films with no In": 32, "leaves a lasting rearrangement of the film": 10, "is shallow in r²SCAN, and may ionise in a larger cell": 11, "relaxes to another structure in HSE06": 3}, "mean": {"r²SCAN": 320, "LAK": 328, "HSE06": 339}, "standard_deviation": {"r²SCAN": 113, "LAK": 113, "HSE06": 117}, "least": {"r²SCAN": 141, "LAK": 146, "HSE06": 151}, "most": {"r²SCAN": 567, "LAK": 579, "HSE06": 594}, "mean_by_the_atom's_neighbours,_or_for_a_hydroxyl's_H_by_its_O's": {"3 O (12 values)": {"r²SCAN": 357, "LAK": 363, "HSE06": 378}, "4 O (13 values)": {"r²SCAN": 283, "LAK": 292, "HSE06": 303}, "4 O and 1 H (3 values)": {"r²SCAN": 265, "LAK": 275, "HSE06": 285}}}, "the size of ¹¹⁵In's C_Q at the nearest metal to an H on metal at charge +1, in MHz": {"values": 6, "how_many_of_those_are_of_a_form_that": {"leaves a lasting rearrangement of the film": 1, "lies over another that a wider search found at its site": 1, "relaxes to another structure in HSE06": 1}, "mean": {"r²SCAN": 243, "LAK": 240, "HSE06": 256}, "standard_deviation": {"r²SCAN": 53, "LAK": 53, "HSE06": 53}, "least": {"r²SCAN": 181, "LAK": 178, "HSE06": 191}, "most": {"r²SCAN": 315, "LAK": 314, "HSE06": 329}}, "the size of ¹¹⁵In's C_Q at the nearest metal to an H on metal at charge −1 (with two electrons trapped on metals), in MHz": {"values": 4, "how_many_of_those_are_of_a_form_that": {"is of a sort that in HSE06 is almost never as stable as charge +1, except in Ga-rich films with no In": 4, "is shallow in r²SCAN, and may ionise in a larger cell": 2, "lies over another that a wider search found at its site": 3, "relaxes to another structure in HSE06": 1}, "mean": {"r²SCAN": 323, "LAK": 319, "HSE06": 339}, "standard_deviation": {"r²SCAN": 181, "LAK": 177, "HSE06": 190}, "least": {"r²SCAN": 214, "LAK": 212, "HSE06": 226}, "most": {"r²SCAN": 594, "LAK": 584, "HSE06": 623}}, "the size of ¹⁷O's C_Q at the most changed O within 4 Å at charge +1, in MHz": {"values": 24, "how_many_of_those_are_of_a_form_that": {"leaves a lasting rearrangement of the film": 6, "lies over another that a wider search found at its site": 2, "relaxes to another structure in HSE06": 1}, "mean": {"r²SCAN": 3.86, "LAK": 3.61, "HSE06": 4.02}, "standard_deviation": {"r²SCAN": 1.35, "LAK": 1.25, "HSE06": 1.4}, "least": {"r²SCAN": 1.05, "LAK": 1.06, "HSE06": 1.03}, "most": {"r²SCAN": 6.6, "LAK": 6.29, "HSE06": 6.76}, "mean_by_the_atom's_neighbours,_or_for_a_hydroxyl's_H_by_its_O's": {"In3Zn (4 values)": {"r²SCAN": 3.2, "LAK": 2.95, "HSE06": 3.39}, "InGaZn (5 values)": {"r²SCAN": 4.87, "LAK": 4.53, "HSE06": 5.07}}}, "the size of ¹⁷O's C_Q at the most changed O within 4 Å at charge −1 (with two electrons trapped on metals), in MHz": {"values": 29, "how_many_of_those_are_of_a_form_that": {"lies over another that a wider search found at its site": 11, "is of a sort that in HSE06 is almost never as stable as charge +1, except in Ga-rich films with no In": 29, "leaves a lasting rearrangement of the film": 10, "is shallow in r²SCAN, and may ionise in a larger cell": 11, "relaxes to another structure in HSE06": 2}, "mean": {"r²SCAN": 4.01, "LAK": 3.75, "HSE06": 4.19}, "standard_deviation": {"r²SCAN": 1.41, "LAK": 1.32, "HSE06": 1.46}, "least": {"r²SCAN": 1.73, "LAK": 1.63, "HSE06": 1.8}, "most": {"r²SCAN": 6.05, "LAK": 5.7, "HSE06": 6.22}, "mean_by_the_atom's_neighbours,_or_for_a_hydroxyl's_H_by_its_O's": {"In2Ga (3 values)": {"r²SCAN": 4.83, "LAK": 4.44, "HSE06": 5.07}, "In2Zn2 (3 values)": {"r²SCAN": 2.55, "LAK": 2.35, "HSE06": 2.76}, "InGaZn (6 values)": {"r²SCAN": 4.73, "LAK": 4.43, "HSE06": 4.92}, "InGaZn2 (3 values)": {"r²SCAN": 2.62, "LAK": 2.51, "HSE06": 2.67}}}, "the size of ⁶⁷Zn's C_Q at a metal with a share of the trapped electrons at charge −1 (with two electrons trapped on metals), in MHz": {"values": 12, "how_many_of_those_are_of_a_form_that": {"lies over another that a wider search found at its site": 7, "is of a sort that in HSE06 is almost never as stable as charge +1, except in Ga-rich films with no In": 12, "leaves a lasting rearrangement of the film": 5, "is shallow in r²SCAN, and may ionise in a larger cell": 6, "relaxes to another structure in HSE06": 1}, "mean": {"r²SCAN": 32.3, "LAK": 33.0, "HSE06": 33.3}, "standard_deviation": {"r²SCAN": 10.1, "LAK": 10.2, "HSE06": 10.3}, "least": {"r²SCAN": 17.5, "LAK": 18.2, "HSE06": 18.3}, "most": {"r²SCAN": 50.0, "LAK": 50.6, "HSE06": 51.2}}, "the size of ⁶⁷Zn's C_Q at the nearest metal to an H on metal at charge +1, in MHz": {"values": 4, "how_many_of_those_are_of_a_form_that": {"lies over another that a wider search found at its site": 1, "leaves a lasting rearrangement of the film": 1}, "mean": {"r²SCAN": 21.4, "LAK": 21.8, "HSE06": 22.1}, "standard_deviation": {"r²SCAN": 3.5, "LAK": 3.7, "HSE06": 3.4}, "least": {"r²SCAN": 19.2, "LAK": 19.6, "HSE06": 19.8}, "most": {"r²SCAN": 26.5, "LAK": 27.3, "HSE06": 27.1}}, "the size of ⁶⁷Zn's C_Q at the nearest metal to an H on metal at charge −1 (with two electrons trapped on metals), in MHz": {"values": 8, "how_many_of_those_are_of_a_form_that": {"leaves a lasting rearrangement of the film": 3, "is of a sort that in HSE06 is almost never as stable as charge +1, except in Ga-rich films with no In": 8, "is shallow in r²SCAN, and may ionise in a larger cell": 5, "lies over another that a wider search found at its site": 1}, "mean": {"r²SCAN": 25.9, "LAK": 26.2, "HSE06": 26.7}, "standard_deviation": {"r²SCAN": 11.1, "LAK": 11.2, "HSE06": 11.2}, "least": {"r²SCAN": 13.9, "LAK": 14.0, "HSE06": 14.4}, "most": {"r²SCAN": 46.4, "LAK": 46.8, "HSE06": 47.2}}, "the size of ⁷¹Ga's C_Q at a metal with a share of the trapped electrons at charge −1 (with two electrons trapped on metals), in MHz": {"values": 5, "how_many_of_those_are_of_a_form_that": {"is shallow in r²SCAN, and may ionise in a larger cell": 2, "lies over another that a wider search found at its site": 2, "is of a sort that in HSE06 is almost never as stable as charge +1, except in Ga-rich films with no In": 5, "leaves a lasting rearrangement of the film": 2}, "mean": {"r²SCAN": 23.0, "LAK": 24.1, "HSE06": 24.5}, "standard_deviation": {"r²SCAN": 4.9, "LAK": 5.1, "HSE06": 5.0}, "least": {"r²SCAN": 17.4, "LAK": 17.6, "HSE06": 18.2}, "most": {"r²SCAN": 29.7, "LAK": 30.8, "HSE06": 31.1}}, "the size of ⁷¹Ga's C_Q at the nearest metal to an H on metal at charge +1, in MHz": {"values": 14, "how_many_of_those_are_of_a_form_that": {"leaves a lasting rearrangement of the film": 4}, "mean": {"r²SCAN": 17.5, "LAK": 17.5, "HSE06": 18.2}, "standard_deviation": {"r²SCAN": 6.6, "LAK": 6.6, "HSE06": 6.9}, "least": {"r²SCAN": 9.2, "LAK": 9.0, "HSE06": 9.8}, "most": {"r²SCAN": 30.2, "LAK": 30.2, "HSE06": 31.9}, "mean_by_the_atom's_neighbours,_or_for_a_hydroxyl's_H_by_its_O's": {"3 O and 1 H (11 values)": {"r²SCAN": 17.5, "LAK": 17.4, "HSE06": 18.2}, "4 O and 1 H (3 values)": {"r²SCAN": 17.4, "LAK": 17.5, "HSE06": 18.0}}}, "the size of ⁷¹Ga's C_Q at the nearest metal to an H on metal at charge −1 (with two electrons trapped on metals), in MHz": {"values": 15, "how_many_of_those_are_of_a_form_that": {"lies over another that a wider search found at its site": 5, "is of a sort that in HSE06 is almost never as stable as charge +1, except in Ga-rich films with no In": 15, "leaves a lasting rearrangement of the film": 6, "is shallow in r²SCAN, and may ionise in a larger cell": 4, "relaxes to another structure in HSE06": 1}, "mean": {"r²SCAN": 20.9, "LAK": 20.8, "HSE06": 21.6}, "standard_deviation": {"r²SCAN": 6.9, "LAK": 6.9, "HSE06": 7.1}, "least": {"r²SCAN": 11.0, "LAK": 10.9, "HSE06": 11.2}, "most": {"r²SCAN": 33.7, "LAK": 33.6, "HSE06": 34.5}}}